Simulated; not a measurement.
{"formula": "Mg3Cd2O4(OH)2", "space_group": "P-3m1", "property": "effective masses", "method": {"name": "r²SCAN+rVV10 without spin–orbit coupling or phonons, as the bare bands' conductivity masses, averaged over each edge's carriers at 300 K", "program": "The DFT code and BoltzTraP2 26.3.1", "known_error": "We have no test on bands as narrow as its holes', whose masses depend strongly on the functional, and whose real carriers often hop as small polarons, while in our tests the electrons' masses of 12 semiconductors were 8% off HSE06's."}, "notes": ["A carrier's mass is the harmonic mean over directions.", "The distance to the next band is the least at one k-point, among the states within 0.1 eV of the edge.", "Values are capped at 50 mₑ. A heavier mass is only rough, and the interpolation's noise can make it far too light.", "The remaining notes are on the crystal's structure and ground state.", "The gap in r²SCAN+rVV10 is typically 20 to 30% too narrow, by our tests."], "structure": {"cell": {"a": 3.126, "c": 15.317}, "sites": [["Mg", "1a", 0, 0, 0], ["Mg", "2d", "1/3", "2/3", 0.3421], ["Cd", "2d", "1/3", "2/3", 0.8293], ["O", "2c", 0, 0, 0.2669], ["O", "2d", "1/3", "2/3", 0.0746], ["O", "2d", "1/3", "2/3", 0.5906], ["H", "2d", "1/3", "2/3", 0.5279]], "relaxed_in": "r²SCAN+rVV10", "starting_structure": "a calculated one, made by putting other elements into a structure from the Materials Project or the Crystallography Open Database and relaxing it with the learned potential PET-OMat"}, "values": {"electron_mass_mₑ": 0.38, "electron_masses_by_direction_mₑ": {"in the ab plane": 0.33, "along c": 0.55}, "electron_density_of_states_mass_mₑ": 0.38, "effective_density_of_conduction_states_at_300_K_per_cm3": 5.8e+18, "conduction_bottom_at": "Γ", "distance_to_the_next_conduction_band_eV": 1.04, "hole_mass_mₑ": 3.5, "hole_masses_by_direction_mₑ": {"in the ab plane": 2.4, "along c": "over 50"}, "hole_density_of_states_mass_mₑ": 5.7, "effective_density_of_valence_states_at_300_K_per_cm3": 3.4e+20, "valence_top_at": "Γ", "distance_to_the_next_valence_band_eV": 0.0}, "ground_state": {"method": "r²SCAN+rVV10", "program": "dft", "energy_above_hull_meV_per_atom": 45, "magnetic_order": "none"}, "notes_on_the_results": {"notes": ["Holes, whose edge lies at Γ: 2.37 mₑ in the ab plane and 290 along c, with a harmonic mean of 3.55. Their density-of-states mass, with all bands and valleys, is 5.72 mₑ. Two bands meet at the edge, to within 5 meV."]}, "run_times": {"this_property": ["r²SCAN+rVV10 single point with band energies, 3 runs (13 atoms, 144 k-points): from 10 s (bands at 48 k-points) to 13 s (bands at 52 k-points) on 4 vCPUs (Intel Xeon), summing to 34 s.", "r²SCAN+rVV10 single point with band energies, 4 runs (13 atoms, 144 k-points): from 8 s to 17 s (both of those: bands at 320 k-points) on 16 vCPUs (Intel Xeon), summing to 49 s.", "BoltzTraP2, band interpolation and Boltzmann transport (13 atoms, 5 bands, 601 irreducible k-points): 25 s on 4 vCPUs (Intel Xeon).", "Together these used 17 vCPU-minutes."]}}